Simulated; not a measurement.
{"formula": "SrO2", "space_group": "P4_2/mnm", "property": "band gap", "method": {"name": "HSE06, without phonons or spin–orbit coupling, but for the values that name the coupling", "program": "dft", "known_error": "In our tests on crystals other than halides to which it gave 4 to 6 eV, HSE06 missed 14 measured band gaps by 0.4 eV on average, nearly always too narrow, and 28 edges of absorption by as much, either way."}, "notes": ["HSE06's band edges were sought on its k-mesh, at points where the ground state's bands lie at or near their edges, and where its own levels pointed to a narrower gap. So a place that symmetry doesn't fix is usually taken from those bands, and is only rough.", "Coordinates of k are in the reciprocal axes of the conventional cell."], "caution": "The crystal's structure or ground state is in some doubt; see the notes after the results.", "values": {"band_gap_eV": 5.26, "gap_type": "indirect", "valence_top_at": "A", "conduction_bottom_at": "Γ", "least_direct_gap_eV": 5.8, "least_direct_gap_at": "near k = (0.26, 0.26, 0)", "band_gap_with_spin_orbit_eV": 5.26}, "structure": {"cell": {"a": 4.335, "c": 4.87}, "sites": [["Sr", "2a", 0, 0, 0], ["O", "4f", 0.381, 0.381, 0]], "relaxed_in": "r²SCAN", "starting_structure": "a calculated one from the Open Quantum Materials Database"}, "ground_state": {"method": "r²SCAN", "program": "dft", "energy_above_hull_meV_per_atom": 84, "band_gap_eV": 4.09, "magnetic_order": "none"}, "notes_on_the_results": {"notes": ["Spin–orbit coupling doesn't change the gap in r²SCAN on this structure, and so is taken not to change HSE06's.", "The remaining notes are on the crystal's structure and ground state.", "The crystal lies 84 meV per atom above another structure of this formula, one from OQMD in space group C2/c.", "Another structure of this formula, a measured one (COD 1010114) in space group I4/mmm, lies 74 meV per atom below the crystal."]}, "run_times": {"this_property": ["HSE06 single point with band energies (6 atoms, 54 k-points, bands at 6 k-points): 7 s on 16 vCPUs (AMD EPYC).", "r²SCAN+SOC single point with band energies (6 atoms, 96 k-points, with a search for the band edges over many further k-points): 8 s on 16 vCPUs (AMD EPYC).", "Together these used 4.0 vCPU-minutes.", "Of these, the runs added for a study of the band edges with spin–orbit coupling (methods run: r²SCAN+SOC) used 2.1 vCPU-minutes.", "A calculation may also rest on runs that weren't added for it."]}}